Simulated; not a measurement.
{"formula": "TiV5(PO4)6", "space_group": "P1", "property": "band gap and magnetic moments under pressure", "method": {"name": "r²SCAN+U (U = 1.4 eV on Ti and 1 eV on V), from cells of slightly less and more volume with the shape and atoms relaxed, at 0 K", "program": "dft", "known_error": "In our tests of r²SCAN on nine mostly stiff crystals without moments, the gap's dE/d ln V was on average 1.0 eV from the measured one and its dE/dP 7 meV per GPa, though a soft crystal's error per GPa can be many times that, and those tests say nothing of a magnet's slopes."}, "notes": ["The remaining notes are on the crystal's structure and ground state.", "In our tests on oxides, the gap in r²SCAN with a U missed measured ones by 0.5 eV on average, and was about as often too wide as too narrow.", "r²SCAN+U can choose the wrong magnetic order, or give one to a crystal that really has none.", "With a U, an order of the d orbitals can distort a crystal far more than it really does."], "caution": "Some of these results are doubtful; see the notes after them.", "structure": {"cell": {"a": 8.39, "b": 8.443, "c": 8.474, "alpha": 60.68, "beta": 61.01, "gamma": 61.14}, "sites": [["Ti", "1a", 0, 0, 0], ["V", "1a", 0.1453, 0.1417, 0.1455], ["V", "1a", 0.2886, 0.2832, 0.2855], ["V", "1a", 0.5004, 0.5026, 0.504], ["V", "1a", 0.6455, 0.6431, 0.6444], ["V", "1a", 0.7887, 0.7827, 0.7872], ["P", "1a", 0.0998, 0.6845, 0.3944], ["P", "1a", 0.1892, 0.6001, 0.8952], ["P", "1a", 0.3958, 0.099, 0.6871], ["P", "1a", 0.6, 0.8901, 0.1881], ["P", "1a", 0.6878, 0.3923, 0.1012], ["P", "1a", 0.8929, 0.1866, 0.6006], ["O", "1a", 0.0361, 0.6427, 0.8216], ["O", "1a", 0.0519, 0.2028, 0.404], ["O", "1a", 0.0799, 0.8872, 0.2366], ["O", "1a", 0.1388, 0.7587, 0.9674], ["O", "1a", 0.1416, 0.5315, 0.325], ["O", "1a", 0.2047, 0.4011, 0.0522], ["O", "1a", 0.2362, 0.0772, 0.888], ["O", "1a", 0.2537, 0.6487, 0.4641], ["O", "1a", 0.3269, 0.1393, 0.5326], ["O", "1a", 0.3893, 0.5931, 0.7387], ["O", "1a", 0.4018, 0.0464, 0.207], ["O", "1a", 0.4597, 0.2558, 0.6534], ["O", "1a", 0.5345, 0.321, 0.1381], ["O", "1a", 0.5555, 0.8987, 0.7027], ["O", "1a", 0.5931, 0.7312, 0.3876], ["O", "1a", 0.6436, 0.8199, 0.0354], ["O", "1a", 0.6516, 0.4537, 0.2577], ["O", "1a", 0.703, 0.553, 0.9003], ["O", "1a", 0.7357, 0.3853, 0.5928], ["O", "1a", 0.7603, 0.9624, 0.1406], ["O", "1a", 0.8224, 0.0318, 0.6431], ["O", "1a", 0.89, 0.2338, 0.0773], ["O", "1a", 0.8967, 0.6995, 0.553], ["O", "1a", 0.9654, 0.1361, 0.7605]], "relaxed_in": "r²SCAN+U (U = 1.4 eV on Ti and 1 eV on V)", "starting_structure": "a calculated one from the Materials Project"}, "values": {"gap_slope_with_pressure_meV_per_GPa": null, "gap_slope_with_log_volume_eV": null, "least_direct_gap_slope_with_log_volume_eV": null, "log_moment_slope_with_log_volume": null, "hydrostatic_bulk_modulus_GPa": null}, "ground_state": {"method": "r²SCAN+U", "program": "dft", "energy_above_hull_meV_per_atom": 32, "band_gap_eV": 0.06, "magnetic_order": "antiferromagnetic", "kind_of_order_is_decided_in_this_method": false}, "notes_on_the_results": {"notes": ["Under pressure the cell's shape doesn't follow smoothly, so the numbers that follow may be far off, and don't count as results. With 1% less and more volume (steps of 0.01 in ln V), and the shape and atoms relaxed, in the same magnetic order, the pressure changes by +2.83 and −1.66 GPa, which is a bulk modulus of 225 GPa. Each 1% of volume changes a by 0.53%, b by 0.87% and c by −0.28%, and the angles too. The r²SCAN+U gap changes by −5 meV when squeezed and by −5 meV when stretched. Those make no single slope. The squeezed side alone gives a dE/d ln V of 0.54 eV and the stretched side −0.53, and neither counts as a result. The least direct gap changes by −4 meV when squeezed and by −13 meV when stretched. Those make no single slope. The squeezed side alone gives a dE/d ln V of 0.40 eV and the stretched side −1.28, and neither counts as a result. The integral of the spin density's size, which is 0.32 μB per atom, changes by −0.20% when squeezed and by +0.22% when stretched, so d ln m/d ln V is 0.21.", "The remaining notes are on the crystal's structure and ground state.", "The crystal's structure is within 0.1 Å of space group R3.", "The crystal's relaxation began in space group R3 with 36 atoms in the primitive cell, and didn't keep that symmetry.", "The magnetic order is undecided, since the lowest states are too close to rank with confidence."]}, "run_times": {"this_property": ["r²SCAN+U relaxation in a fixed cell, 11 runs (72 atoms, 96 k-points, spin-polarised): from 7.3 min (4 steps) to 25 min (15 steps) on 32 vCPUs (AMD EPYC), summing to 2.0 h.", "r²SCAN+U single point with band energies, 3 runs (72 atoms, 96 k-points, bands at 155 k-points, spin-polarised): 8.9 to 14 min each on 16 vCPUs, summing to 37 min.", "Together these used 74 vCPU-hours."]}}